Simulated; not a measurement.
{"formula": "Ba3AlO5", "space_group": "I4/mcm", "property": "plasma frequency and Fermi velocity", "method": {"name": "r²SCAN", "program": "The DFT code and BoltzTraP2 26.3.1", "known_error": "In our tests on 28 metals, its plasma frequencies missed the measured ones by 13% in the median and were mostly too high, most of all in the magnets Fe and FeSn, at 1.7 and 2.6 times the measured."}, "notes": ["BoltzTraP2 interpolated the bands from 452 irreducible k-points. The sums over the Fermi surface are at 300 K, without spin–orbit coupling. The plasma frequency is Drude's, unscreened. All electrons are taken to have one mean free path λ, which isn't calculated. Correlations that make electrons heavier are left out.", "These are the figures of the magnetic order that is given, and can change much with that order.", "The remaining notes are on the crystal's structure and ground state.", "Without a U, r²SCAN can turn an insulating oxide or halide with moments into a metal.", "r²SCAN can give a metal moments that are too large, or that the real one lacks, and can choose the wrong order."], "structure": {"cell": {"a": 7.229, "c": 11.661}, "sites": [["Ba", "4a", 0, 0, 0.25], ["Ba", "8h", 0.177, 0.677, 0], ["Al", "4b", 0, 0.5, 0.25], ["O", "4c", 0, 0, 0], ["O", "16l", 0.1345, 0.6345, 0.3449]], "relaxed_in": "r²SCAN", "starting_structure": "a calculated one from the Alexandria database"}, "values": {"plasma_frequency_eV": 1.43, "rms_fermi_velocity_1e5_m_per_s": 1.57, "resistivity_times_mean_free_path_1e-16_ohm_m2": 42.0, "lowest_plasma_frequency_eV": 0.89, "highest_plasma_frequency_eV": 1.63, "resistivity_times_mean_free_path_along_best_axis_1e-16_ohm_m2": 34.2, "resistivity_times_mean_free_path_along_worst_axis_1e-16_ohm_m2": 76.8, "spin_polarisation_of_current_percent": -100}, "ground_state": {"method": "r²SCAN", "program": "dft", "energy_above_hull_meV_per_atom": 55, "magnetic_order": "ferromagnetic"}, "notes_on_the_results": {"notes": ["The plasma frequency is 1.63 eV in the ab plane and 0.89 along c, with a root mean square of 1.43.", "The resistivity times λ is 34.2 × 10⁻¹⁶ Ω m² in the ab plane and 76.8 along c, with a harmonic mean of 42.0.", "The mean plasma frequency is 0.00 eV for the majority spin and 1.43 eV for the minority spin, which add in squares. In these sums the two spins have 0.00 and 0.54 states per eV and atom. With one relaxation time, the current's spin polarisation is 100%, in favour of the minority spin."]}, "run_times": {"this_property": ["r²SCAN single point with band energies, 7 runs (18 atoms, 400 k-points, spin-polarised): from 29 s (bands at 30 k-points) to 76 s (bands at 320 k-points) on 16 vCPUs, summing to 6.8 min.", "BoltzTraP2, band interpolation and Boltzmann transport, 4 runs (18 atoms, 13 bands): from 4 s (75 irreducible k-points) to 6 s (452 irreducible k-points) on 4 vCPUs (Intel Xeon), summing to 20 s.", "Together these used 1.8 vCPU-hours."]}}